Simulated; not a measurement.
{"formula": "CmVO3", "space_group": "Pnma", "property": "band gap", "method": {"name": "HSE06, without phonons or spin–orbit coupling, but for the values that name the coupling", "program": "dft", "known_error": "We have no test on such magnets, and in our tests on four magnetic dioxides of actinides HSE06 missed the measured gap by 0.3 eV on average."}, "notes": ["The least direct gap is taken within one spin.", "HSE06's band edges were sought on its k-mesh, at points where the ground state's bands lie at or near their edges, and where its own levels pointed to a narrower gap. So a place that symmetry doesn't fix is usually taken from those bands, and is only rough.", "HSE06 can hold up moments and open a false gap in a compound that is really a metal, as many with one d electron or a mixed valence are.", "That is with the moments along c, and is only an estimate, since a magnet's band edges may be other states in the two methods.", "Coordinates of k are in the reciprocal axes of the conventional cell.", "The remaining notes are on the crystal's structure and ground state.", "Rough estimates, from structures that learned potentials relaxed, put some other structures of this formula higher, and DFT didn't calculate them.", "Nearly all the compounds of Cm from which the hull is built are copies of like elements' compounds, so a missing competing phase is likelier than usual.", "r²SCAN+U can choose the wrong magnetic order, or give one to a crystal that really has none."], "structure": {"cell": {"a": 5.714, "b": 7.664, "c": 5.402}, "sites": [["Cm", "4c", 0.0624, 0.25, 0.4841], ["V", "4a", 0, 0, 0], ["O", "4c", 0.4698, 0.25, 0.5963], ["O", "8d", 0.196, 0.5494, 0.7043]], "relaxed_in": "r²SCAN+U (U = 1 eV on V)", "starting_structure": "a guess, made by putting other elements into another crystal's structure, with its cell estimated from like compounds, by learned potentials and a fit to DFT's volumes"}, "values": {"band_gap_eV": 2.19, "gap_type": "indirect, but nearly direct", "valence_top_at": "Γ", "conduction_bottom_at": "near k = (0.17, 0, 0.25)", "least_direct_gap_eV": 2.21, "least_direct_gap_at": "Γ", "band_gap_with_spin_orbit_eV": 2.2, "sizes_of_the_largest_moments_within_atomic_spheres_μB": {"Cm": 6.4, "V": 1.51}}, "ground_state": {"method": "r²SCAN+U", "program": "dft", "energy_above_hull_meV_per_atom": 0, "band_gap_eV": 0.76, "band_gap_with_spin_orbit_eV": 0.77, "magnetic_order": "ferrimagnetic"}, "notes_on_the_results": {"notes": ["Both edges belong to the minority spin.", "The gap with spin–orbit coupling is HSE06's, plus the 0.01 eV that the coupling adds to the gap in r²SCAN+U on this structure."]}, "run_times": {"this_property": ["HSE06 single point with band energies (20 atoms, 36 k-points, bands at 9 k-points, spin-polarised): 17 min on 16 vCPUs (Intel Xeon)."]}}